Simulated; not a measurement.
{"formula": "MnF3", "space_group": "C2/c", "property": "surface energy and band edges", "of": {"face": "(1 0 0)", "termination": "half a plane of F, with F at 1.40 Å and Mn at 1.82 Å beneath it as cut"}, "method": {"name": "r²SCAN+U (U = 1.7 eV on Mn) on a slab, with HSE06 for the band edges that are marked so", "program": "dft", "known_error": "Magnets with a gap are untested, and on ten faces of other crystals ionisation energies were on average 0.8 eV too low in r²SCAN and 0.4 eV off in HSE06, and up to 1.7 and 1.1 too low. No slab in those tests had a U."}, "notes": ["The slab was started in the crystal's magnetic order, and no other was tried at the face.", "The band edges are the crystal's own, and leave out the face's states in the gap.", "The moments are sizes, for each element's outermost atoms, however deep those lie. Each is within a sphere whose radius is about 0.4 of its atom's shortest bond, so a change in that bond at the face changes the value by that alone.", "The cut leaves half of one plane on each side, and a face that ends in a whole plane can have very different values.", "The cut breaks 7.2 Mn–F (1.92 Å) bonds per nm², for the two new faces together.", "The slab is bare and stoichiometric. A learned potential (PET-OMat) chose its cut and starting positions, from which r²SCAN+U relaxed it, with its middle held. A reconstruction may have been missed.", "The remaining notes are on the crystal's structure and ground state.", "In our tests on five chlorides and bromides, the gap in r²SCAN with a U was up to 1.5 eV too narrow. We have tested no fluoride, whose gap may be several eV too narrow.", "r²SCAN+U can choose the wrong magnetic order, or give one to a crystal that really has none."], "caution": "Some of these results are doubtful; see the notes after them.", "values": {"surface_energy_J_per_m2": 0.41, "ionisation_energy_eV": 8.02, "electron_affinity_eV": 7.29, "ionisation_energy_hse06_eV": 9.12, "electron_affinity_hse06_eV": 6.74, "gap_at_face_eV": 0.57, "empty_surface_states_below_conduction_bottom_eV": 0.15, "tensile_surface_stress_averaged_over_directions_N_per_m": 0.7, "outer_atoms_move_out_from_slab_middle_A": {"F": -0.06}, "moment_within_spheres_of_topmost_atoms_μB": {"Mn": 3.23}, "their_moment_within_spheres_in_the_crystal_μB": {"Mn": 3.3}}, "structure": {"cell": {"a": 8.902, "b": 5.048, "c": 5.516, "beta": 125.25}, "sites": [["Mn", "4c", 0.25, 0.25, 0], ["F", "4e", 0, 0.6303, 0.25], ["F", "8f", 0.1929, 0.0376, 0.2604]], "relaxed_in": "r²SCAN+U (U = 1.7 eV on Mn)", "starting_structure": "a measured one from the Crystallography Open Database", "slab": {"atoms": 40, "thickness_A": 18.2, "surface_cell": {"a": 5.05, "b": 5.52, "gamma": 90.0}}}, "ground_state": {"method": "r²SCAN+U", "program": "dft", "energy_above_hull_meV_per_atom": 0, "magnetic_order": "ferromagnetic"}, "notes_on_the_results": {"notes": ["In HSE06 the crystal and the slab may have their open shells in different states, so its band edges are less sure.", "In the slab's middle, the orbitals that have a U started from the crystal's own filling. Near its faces they went on from a thinner slab's, which had started from that too. The free atoms were slightly shaken. Some or all of the outer Mn ions ended in another filling than the crystal's. The outer ions' other fillings weren't searched, and one may lie lower.", "The remaining notes are on the crystal's structure and ground state.", "The gap depends on the magnetic order: on the k-points of the final runs in r²SCAN+U, an order with opposed spins at +7.9 meV per Mn has a gap about 1.0 eV wider than the given order's."]}, "run_times": {"this_property": ["The learned potential PET-OMat, first guess at the structure, which DFT may not use (8 atoms): 10 s on 4 vCPUs (AMD EPYC).", "The learned potential PET-OMat, screening and relaxations of candidate slabs, 3 runs (at most 96 atoms): from 74 s (1 face) to 6.8 min (13 faces) on 16 vCPUs (AMD EPYC), summing to 11 min.", "r²SCAN+U relaxation in a fixed cell, 9 runs (spin-polarised): from 15 s (8 atoms, 360 k-points, 6 steps) to 4.1 min (48 atoms, 20 k-points, cell with vacuum, 6 steps) on 16 vCPUs, summing to 9.9 min.", "r²SCAN+U single point, 3 runs (8 atoms, spin-polarised): from 37 s (312 k-points) to 41 s (360 k-points) on 4 vCPUs (Intel Xeon), summing to 2.0 min.", "r²SCAN+U single point, 9 runs (spin-polarised, cell with vacuum): from 9 s (24 atoms, 12 k-points) to 1.8 min (48 atoms, 24 k-points) on 16 vCPUs, summing to 7.4 min.", "r²SCAN+U single point with band energies, 3 runs (spin-polarised, cell with vacuum): from 81 s (40 atoms, 36 k-points, bands at 38 k-points) to 3.9 min (48 atoms, 24 k-points, bands at 29 k-points) on 16 vCPUs, summing to 6.7 min.", "r²SCAN+U single point with band energies, 2 runs (8 atoms, bands at 1 k-point, spin-polarised): 9 s (4×4×4 k-mesh) and 16 s (192 k-points) on 4 vCPUs (Intel Xeon).", "HSE06 single point with band energies (8 atoms, 4×4×4 k-mesh, bands at 2 k-points, spin-polarised): 15 s on 16 vCPUs (AMD EPYC).", "HSE06 single point, 3 runs (spin-polarised, cell with vacuum): from 6.7 min (24 atoms, 12 k-points) to 23 min (32 atoms, 12 k-points) on 16 vCPUs (AMD EPYC), summing to 40 min.", "Together these used 20 vCPU-hours.", "These runs were for 3 cuts of its faces together."]}}